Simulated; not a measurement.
{"material": "amorphous Si₈₂B₁₃Al₅ oxynitride with 56% N", "family": "silicate glasses and oxynitrides", "design": {"base": "Si", "second": "B", "second_percent": 13, "third": "Al", "third_percent": 5, "fourth": null, "fourth_percent": 0, "nitrogen": 56}, "nominal_atomic_percent": {"Al": 2.01, "B": 5.22, "N": 33.53, "O": 26.34, "Si": 32.9}, "method": "One cell of this glass, which learned potentials quenched from the melt and DFT then relaxed. One cell's values scatter about the glass's. Springs kept the hot anions from pairing. So fast a quench leaves more disorder than a real glass has, and the composition may really crystallise or unmix. VASP then calculated the cells in r²SCAN+rVV10 at one k-point, without spin. A cell counts as relaxed if no force is over 0.15 eV/Å. A learned potential proposes how the ions follow a strain or a field, and directions in which it slides are pinned. That can leave one cell's modulus a fifth too high. The moduli are Voigt's averages, an upper bound. Neighbours are counted within 1.32 times the cation's usual distance to its three nearest anions, and their means are over the cations. The mean bond length averages each kind of bond's median. The formation energy is from the elements' crystals and molecules, whose runs had their own cutoff and k-meshes, with no correction. The electrons' responses are plain r²SCAN's. The spectrum is of independent electrons on a finer mesh, with the empty bands raised by HSE06's shift. Tauc's line is fitted where α is 30,000 to 200,000 per cm, and no gap is given where it ends well below the cells' lowest transitions. The index is at 633 nm, from ε∞ in a finite field, with that spectrum's dispersion.", "check_against_measurements": {"summary": "Against measurements on dense films and bulk glasses of oxides and oxynitrides, this method's mean error, and its root-mean-square error in a change, were: density 1% low and 5% (45 cases); Young's modulus 18% low and 21% (29 cases); index 1% high and 3% (34 cases); dielectric constant κ 3% low and 37% (76 cases); Tauc gap 13% low and 23% (31 cases, and 1 with no value). Over amorphous materials of all sorts, they were 1% high and 2% for 50 bond lengths, and 1% high and 13% for 53 coordination numbers. No formation energy or thermal conductivity was compared.", "properties": {"density": {"bar": "met", "least_change_taken_as_resolved": "12%"}, "Young's modulus": {"bar": "missed, with an error in a change of 21% (23% among films), against a bar of 11% and 64% for predicting no change", "least_change_taken_as_resolved": "26%"}, "refractive index": {"bar": "missed, with an error in a change of 4.1% among films, against a bar of 3.5% and 19% for predicting no change", "least_change_taken_as_resolved": "7%"}, "dielectric constant κ": {"bar": "missed, with an error in a change of 37% (45% among films), against a bar of 15% and 90% for predicting no change", "least_change_taken_as_resolved": "57%"}, "Tauc gap": {"bar": "missed, with an error in a change of 23%, against a bar of 9% and 39% for predicting no change", "least_change_taken_as_resolved": "26%"}, "mean bond length": {"bar": "missed, with an error in a change of 2.7% among films, against a bar of 2% and 22% for predicting no change", "least_change_taken_as_resolved": "4%"}, "mean coordination number": {"bar": "missed, with an error in a change of 13% (15% among films), against a bar of 10% and 69% for predicting no change", "least_change_taken_as_resolved": "17%"}}}, "caution": "Some of these results are doubtful; see the notes after them.", "atoms_in_the_cell": {"Al": 2, "B": 5, "N": 33, "O": 25, "Si": 32}, "density_g_per_cm3": 2.743, "youngs_modulus_gpa": 159.497, "mean_coordination": 3.872, "mean_bond_length_angstrom": 1.685, "formation_energy_ev_per_atom": -1.701, "static_dielectric_constant": 6.409, "refractive_index": 1.818, "tauc_gap_ev": 4.465, "bulk_modulus_gpa": 107.111, "shear_modulus_gpa": 63.706, "electronic_dielectric_constant": 3.229, "hse06_gap_between_levels_at_gamma_ev": 3.607, "failures": [], "structure_from_the_learned_potential": {"cubic_cell_side_angstrom": 10.444, "positions_angstrom": {"Al": [[6.212, 9.128, 3.896], [10.124, 8.7, 8.13]], "B": [[2.581, 7.609, 4.288], [1.131, 6.636, 8.302], [1.166, 5.595, 4.649], [4.083, 0.872, 7.873], [9.99, 5.015, 7.532]], "N": [[8.688, 9.67, 8.701], [4.893, 2.061, 7.908], [2.157, 8.975, 4.595], [0.848, 3.144, 5.903], [3.715, 4.338, 1.709], [5.702, 8.311, 2.195], [2.773, 1.541, 4.121], [3.231, 7.065, 3.141], [7.953, 9.689, 4.594], [7.562, 4.426, 4.349], [1.66, 1.697, 8.048], [9.195, 4.378, 0.497], [6.243, 4.122, 6.788], [0.116, 3.991, 8.386], [6.765, 0.556, 9.616], [1.568, 5.702, 0.436], [9.329, 0.335, 0.917], [0.715, 8.539, 1.241], [3.108, 4.094, 7.003], [0.651, 7.551, 9.234], [1.979, 6.717, 5.434], [10.017, 8.433, 6.249], [7.582, 4.252, 9.202], [5.61, 8.343, 5.441], [6.519, 4.19, 1.641], [5.728, 8.871, 7.878], [2.142, 4.625, 4.04], [8.125, 2.161, 5.362], [5.183, 2.731, 5.191], [3.848, 0.531, 9.301], [1.467, 9.477, 7.42], [9.942, 0.8, 6.156], [7.566, 6.364, 2.918]], "O": [[8.173, 6.992, 5.279], [9.109, 1.925, 9.233], [5.049, 2.071, 2.632], [1.021, 3.683, 1.629], [1.515, 0.527, 0.178], [3.239, 7.874, 0.554], [10.079, 6.23, 2.1], [5.164, 2.631, 0.107], [10.247, 5.507, 4.536], [8.428, 8.28, 1.436], [8.766, 4.878, 6.954], [4.001, 0.13, 6.713], [2.456, 6.393, 8.152], [9.914, 8.157, 3.644], [3.451, 9.741, 2.498], [5.281, 0.17, 4.471], [6.984, 6.44, 0.333], [4.537, 6.393, 6.728], [5.036, 5.211, 3.728], [6.9, 0.247, 6.782], [6.914, 6.564, 7.673], [0.284, 6.12, 7.313], [0.936, 0.223, 2.729], [0.092, 2.47, 3.795], [2.552, 2.988, 10.071]], "Si": [[9.865, 7.853, 2.06], [5.776, 7.447, 6.908], [0.414, 10.309, 1.209], [7.512, 4.878, 0.367], [6.552, 5.034, 3.125], [9.201, 3.511, 9.427], [0.848, 0.533, 7.147], [3.511, 5.317, 3.135], [5.335, 1.471, 9.488], [8.209, 0.486, 5.715], [3.062, 5.828, 6.765], [6.843, 3.305, 5.392], [5.097, 3.283, 1.547], [2.401, 1.388, 9.63], [0.139, 5.012, 1.188], [2.33, 4.168, 0.739], [4.543, 1.62, 4.112], [7.083, 7.416, 1.659], [1.614, 2.928, 4.308], [7.298, 4.997, 7.718], [8.977, 8.377, 4.954], [1.22, 8.533, 5.978], [9.867, 2.326, 5.296], [7.026, 9.823, 8.382], [2.298, 10.352, 3.491], [8.557, 0.525, 9.95], [4.734, 3.305, 6.789], [8.583, 5.798, 4.275], [1.635, 7.47, 0.231], [1.496, 3.312, 7.465], [3.962, 8.255, 1.987], [5.389, 9.789, 6.314]]}}, "structure_relaxed_by_dft": {"cubic_cell_side_angstrom": 10.42, "positions_angstrom": {"Al": [[6.204, 9.088, 3.883], [10.086, 8.673, 8.116]], "B": [[2.592, 7.596, 4.285], [1.089, 6.611, 8.307], [1.168, 5.571, 4.652], [4.052, 0.85, 7.853], [9.945, 4.988, 7.492]], "N": [[8.664, 9.648, 8.703], [4.865, 2.041, 7.877], [2.161, 8.954, 4.595], [0.843, 3.147, 5.883], [3.716, 4.335, 1.703], [5.696, 8.303, 2.179], [2.77, 1.538, 4.105], [3.228, 7.052, 3.132], [7.934, 9.656, 4.57], [7.553, 4.413, 4.335], [1.657, 1.683, 8.028], [9.178, 4.361, 0.508], [6.217, 4.114, 6.764], [0.113, 3.978, 8.352], [6.743, 0.567, 9.588], [1.568, 5.696, 0.437], [9.275, 0.347, 0.953], [0.724, 8.532, 1.255], [3.103, 4.069, 6.976], [0.661, 7.569, 9.221], [1.981, 6.697, 5.441], [9.99, 8.444, 6.239], [7.587, 4.262, 9.169], [5.582, 8.308, 5.422], [6.512, 4.194, 1.638], [5.716, 8.865, 7.849], [2.145, 4.618, 4.027], [8.109, 2.155, 5.348], [5.175, 2.719, 5.166], [3.83, 0.52, 9.291], [1.495, 9.444, 7.403], [9.931, 0.799, 6.13], [7.555, 6.363, 2.914]], "O": [[8.156, 6.972, 5.28], [9.092, 1.917, 9.221], [5.036, 2.053, 2.602], [1.031, 3.662, 1.622], [1.485, 0.547, 0.189], [3.246, 7.857, 0.544], [10.067, 6.207, 2.108], [5.168, 2.666, 0.079], [10.227, 5.495, 4.536], [8.428, 8.264, 1.433], [8.732, 4.804, 6.888], [3.972, 0.119, 6.689], [2.403, 6.316, 8.149], [9.906, 8.126, 3.649], [3.443, 9.724, 2.492], [5.271, 0.159, 4.472], [6.975, 6.435, 0.323], [4.518, 6.381, 6.764], [5.034, 5.192, 3.729], [6.893, 0.25, 6.756], [6.912, 6.556, 7.647], [0.195, 6.142, 7.336], [0.919, 0.224, 2.742], [0.088, 2.467, 3.771], [2.545, 2.984, 10.04]], "Si": [[9.86, 7.83, 2.065], [5.755, 7.439, 6.901], [0.391, 10.299, 1.222], [7.503, 4.873, 0.363], [6.546, 5.032, 3.121], [9.189, 3.502, 9.407], [0.857, 0.511, 7.122], [3.511, 5.308, 3.132], [5.308, 1.475, 9.464], [8.203, 0.48, 5.683], [3.051, 5.802, 6.765], [6.829, 3.296, 5.374], [5.095, 3.281, 1.536], [2.39, 1.38, 9.61], [0.147, 4.993, 1.189], [2.337, 4.167, 0.73], [4.534, 1.611, 4.088], [7.078, 7.409, 1.65], [1.612, 2.929, 4.281], [7.286, 4.986, 7.68], [8.959, 8.355, 4.948], [1.222, 8.504, 5.969], [9.847, 2.323, 5.275], [7.009, 9.816, 8.351], [2.288, 10.329, 3.49], [8.524, 0.525, 9.945], [4.721, 3.287, 6.763], [8.571, 5.782, 4.271], [1.639, 7.469, 0.233], [1.491, 3.297, 7.448], [3.961, 8.241, 1.979], [5.363, 9.775, 6.267]]}}, "notes_on_the_results": {"known_limit": "Over the 6 cells of amorphous Si₈₂B₁₃Al₅ oxynitride with 56% N, 3 of the 31 B atoms have only two neighbours. The learned potential's fast quench often leaves such atoms, so boron's coordination here, and the properties that depend on it, needn't be a real glass's."}, "run_times": ["melt and quench on the learned potential PET-MAD-S 1.6 (with VASP's single points, to correct its pressure), 6 runs (97 to 102 atoms): 5,010 to 5,530 s each on 4 vCPUs (AMD EPYC).", "r²SCAN+rVV10 relaxation in VASP, 6 runs (97 to 102 atoms): 261 to 1,954 s each on 16 vCPUs (AMD EPYC, Intel Xeon).", "r²SCAN response to a field in VASP, 4 runs (97 to 102 atoms): 513 to 1,349 s each on 16 vCPUs (AMD EPYC, Intel Xeon).", "r²SCAN+rVV10 force constants in VASP, 4 runs (97 to 102 atoms): 352 to 692 s each on 16 vCPUs (AMD EPYC, Intel Xeon).", "r²SCAN+rVV10 elastic constants in VASP, 6 runs (97 to 102 atoms): 485 to 932 s each on 16 vCPUs (AMD EPYC, Intel Xeon).", "HSE06 levels in VASP, 4 runs (97 to 102 atoms): 99 to 129 s each on 16 vCPUs (AMD EPYC, Intel Xeon).", "r²SCAN optical spectrum in VASP, 4 runs (97 to 102 atoms): 359 to 532 s each on 16 vCPUs (AMD EPYC, Intel Xeon)."]}